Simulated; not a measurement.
{"formula": "Zr2ZnGa", "space_group": "P4/mmm", "property": "electric field gradients and quadrupole couplings", "method": {"name": "r²SCAN", "program": "dft", "known_error": "In our tests on 74 crystals, 83 quadrupole couplings of various elements lay typically 10% from the measured ones, and within 25% four times in five, though small ones can be far off."}, "notes": ["The gradients are for atoms at rest. Vzz is the tensor's principal value of largest size. A coupling is the size of eQVzz/h, for the isotope's tabulated quadrupole moment Q (Stone, IAEA, INDC(NDS)-0833, 2021)."], "caution": "Some of these results are doubtful; see the notes after them.", "structure": {"cell": {"a": 4.355, "c": 3.898}, "sites": [["Zr", "2e", 0, 0.5, 0.5], ["Zn", "1a", 0, 0, 0], ["Ga", "1c", 0.5, 0.5, 0]], "relaxed_in": "r²SCAN", "starting_structure": "a calculated one from the Alexandria database"}, "values": {"sites": {"Zr": {"Vzz_1e21_V_per_m2": 3.38, "asymmetry": 0.47, "isotope": "91Zr", "quadrupole_coupling_size_MHz": 14.4, "highest_NQR_line_MHz": 4.14}, "Zn": {"Vzz_1e21_V_per_m2": -4.44, "asymmetry": 0.0, "isotope": "67Zn", "quadrupole_coupling_size_MHz": 13.1, "highest_NQR_line_MHz": 3.93}, "Ga": {"Vzz_1e21_V_per_m2": -5.5, "asymmetry": 0.0, "Vzz_axis": "along c", "isotope": "69Ga", "quadrupole_coupling_size_MHz": 22.7, "highest_NQR_line_MHz": 11.4}}}, "ground_state": {"method": "r²SCAN", "program": "dft", "energy_above_hull_meV_per_atom": 78, "magnetic_order": "none"}, "notes_on_the_results": {"notes": ["By Löwdin's projections, Ga's p orbital along the axis of Vzz holds 0.91 electrons, and the two across it 0.94 each on average. These counts move charge from anions to cations, so they compare only between sites with like neighbours, and to about 0.03 electron. In our tests an imbalance of under 0.2 electron followed the gradient poorly.", "At Zr and Zn, a coarser mesh of k-points may change the gradient by up to a quarter, or by 0.04 × 10²¹ V/m² where it is small."]}, "run_times": {"this_property": ["r²SCAN single point with electric field gradients (4 atoms, 12,960 k-points): 9 s on 16 vCPUs (AMD EPYC).", "r²SCAN single point with electric field gradients (4 atoms, 5,070 k-points): 29 s on 4 vCPUs (Intel Xeon).", "r²SCAN single point (4 atoms, 2,816 k-points): 25 s on 4 vCPUs (Intel Xeon).", "Together these used 6.0 vCPU-minutes."]}}